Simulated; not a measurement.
{"formula": "TiCoAs", "space_group": "F-43m", "property": "spin–orbit splittings at the band edges", "method": {"name": "r²SCAN with spin–orbit coupling", "program": "dft", "known_error": "In our tests on 11 semiconductors with no atom heavier than tellurium, r²SCAN's split-off energies were typically 5% under the measured ones (in Carrier and Wei, arXiv:cond-mat/0403409), while its gaps are usually too narrow, and its spin splittings have had only one test against measurement (Sakano et al., arXiv:1205.3005)."}, "notes": ["The bands, and so the gap, were made self-consistent with spin–orbit coupling, with no atom moved.", "The remaining notes are on the crystal's structure and ground state.", "The gap in r²SCAN is typically 20 to 30% too narrow, by our tests."], "values": {"r²SCAN_gap_without_the_coupling_eV": 1.46, "r²SCAN_gap_with_the_coupling_eV": 1.45, "valence_top_at": "Γ", "conduction_bottom_at": "X", "valence_split_off_energy_eV": 0.05, "valence_spin_splitting_meV": 0, "conduction_spin_splitting_meV": 0, "conduction_spin_splitting_coefficient_α_eV_Å": 0.06}, "structure": {"cell": {"a": 5.566}, "sites": [["Ti", "4a", 0, 0, 0], ["Co", "4c", 0.25, 0.25, 0.25], ["As", "4b", 0.5, 0.5, 0.5]], "relaxed_in": "r²SCAN", "starting_structure": "a calculated one from the Open Quantum Materials Database"}, "ground_state": {"method": "r²SCAN", "program": "dft", "energy_above_hull_meV_per_atom": 0, "magnetic_order": "none"}, "notes_on_the_results": {"notes": ["Without the coupling, the valence edge at Γ is a threefold level. With it, the edge there is fourfold, counting spins, and a twofold level lies 50 meV lower, which is the split-off energy.", "Without the coupling, the conduction edge isn't a threefold level that lies clear of the other bands, so it gets no split-off energy.", "Spins at the valence edge: the band's two branches lie within 1 meV of each other. At Γ the level is fourfold, or nearly, so no one linear coefficient describes it.", "Spins at the conduction edge: the band's two branches lie within 1 meV of each other. Near X they part by 2αk, with a linear coefficient α of 0.06 eV Å across [1 0 0] and next to nothing along it. The spins turn the opposite way to k as k goes round the point, in Dresselhaus's pattern. Their component along any one axis makes up at most 50% of their squared length, with each direction of k weighted by its splitting squared. The points that are equivalent to it, or nearly, have other axes, and over them all the share is 33%. Rashba's pattern makes up 0% of the spins' squared length, with the same weights."]}, "run_times": {"this_property": ["r²SCAN+SOC single point with band energies (3 atoms, 6×6×6 k-mesh, with a search for the band edges over many further k-points): 10 s on 4 vCPUs (AMD EPYC)."]}}